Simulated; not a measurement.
{"formula": "Bi3TeSe2", "space_group": "P-3m1", "property": "a calculation that gave no result", "of": {"calculation": "the Boltzmann equation for a metal", "settings": {"spin-orbit": true, "functional": "PBEsol"}}, "method": {"name": "An attempt at harmonic phonons and their coupling to the electrons by linear response in PBEsol, with spin–orbit coupling, and then at the Boltzmann equation", "program": "dft"}, "caution": "The crystal's structure or ground state is in some doubt; see the notes after the results.", "structure": {"cell": {"a": 4.277, "c": 24.01}, "sites": [["Bi", "2c", 0, 0, 0.1172], ["Bi", "2d", "1/3", "2/3", 0.2721], ["Bi", "2d", "1/3", "2/3", 0.5357], ["Te", "2c", 0, 0, 0.3465], ["Se", "2d", "1/3", "2/3", 0.056], ["Se", "2d", "1/3", "2/3", 0.8044]], "relaxed_in": "r²SCAN+rVV10", "starting_structure": "a calculated one from the Open Quantum Materials Database"}, "ground_state": {"method": "r²SCAN+rVV10", "program": "dft", "energy_above_hull_meV_per_atom": 9, "magnetic_order": "none"}, "notes_on_the_results": {"notes": ["It was stopped before it finished.", "The remaining notes are on the crystal's structure and ground state.", "Another structure of this formula, one from OQMD in space group P-3m1 too but with its atoms arranged differently, lies 7 meV per atom below the crystal.", "The ground state's bands, in r²SCAN+rVV10, touch or overlap only slightly, and that functional can close a real gap."]}, "run_times": {"this_calculation": ["PBEsol single point (12 atoms, 27 k-points): 8 s on 4 vCPUs (Intel Xeon).", "PBEsol relaxation, 2 runs (12 atoms): 11 s (288 k-points, 2 steps) and 28 s (144 k-points, 8 steps) on 16 vCPUs (Intel Xeon).", "PBEsol+SOC DFPT electron–phonon coupling with its ground state, Boltzmann resistivity and Eliashberg equations, unfinished (12 atoms, 243 k-points, 9-point q-mesh): 20 h on 60 vCPUs (Intel Xeon).", "Together these used 1200 vCPU-hours."]}}